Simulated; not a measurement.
{"material": "amorphous B₀.₈Ti₀.₂O₁.₁₆N₀.₂₉ on GaN", "family": "amorphous insulators on GaN and silicon carbide", "design": {"channel": "GaN", "host": "B", "guest": "Ti", "share": 0.2, "nitrogen": 0.2}, "what": "one periodic stack of amorphous B₀.₈Ti₀.₂O₁.₁₆N₀.₂₉ and GaN(0001), with two interfaces", "formula": "Ga120Ti11B44H18N138O70", "method": "Quenched from the melt with the learned potential PET-MAD, and partly relaxed in r²SCAN with the channel's inner planes held. The barriers use this stack's line-up, HSE06 edges for the channel, and dielectric-dependent PBE0 edges for the vibrating glass. The channel is two mirrored halves, whose backs are capped with hydrogen and face each other across a gap.", "check_against_measurements": {"summary": "Barriers for holes were compared with 18 photoemission values from three groups, mostly of simple oxides on GaN. A change of insulator within one group's values was 0.63 eV off, against 1.03 eV for predicting no change, but among the metal oxides alone it was hardly better than predicting no change. Barriers for electrons failed the same check (1.6 eV off, no better than no change), and oxynitrides, the interface's own dipole and the other properties are unchecked.", "properties": {"barrier for holes": {"bar": "missed, with an error in a change of 0.63 eV, where 0.5 was allowed and predicting no change gives 1.03", "least_change_taken_as_resolved": "0.65 eV"}}, "failed": {"barrier for electrons": "an error in a change of 1.63 eV, against a bar of 0.50 and 1.60 for predicting no change"}}, "known_limit": "Against 12 measured cases on GaN and SiC, ten of this method's conduction edges were within about 0.8 eV, as often high as low. MgO's was about 3 eV too low, and that of an oxide of Al and Ti 1.5 eV too high. So a change in the barrier for electrons between insulators was no better than predicting none.", "caveats": ["By our own rule, a cell is partly crystallised if its cations' strongest Bragg peak is over half a perfect crystal's. Glassy ones have 0.15 to 0.4 of it, and some lie between.", "The hybrid's gaps of these glasses can miss those of real films by about 2 eV either way. Silica's is 9.9 eV against a measured 8.9 (Afanas'ev and Stesmans, 2000), and MgO's barriers on GaN are 2.3 eV for holes and 0.1 for electrons, against a measured 1.2 and 2.8 (Supardan and colleagues, 2019)."], "quench_ps": 13.8, "partly_crystallised": false, "strongest_bragg_peak_of_the_cations": 0.169, "barriers_ev": {"electrons": 2.187, "holes": 0.579}, "r2scan_gap_at_one_k_point_ev": 0.922, "largest_force_left_ev_angstrom": 0.159, "structure_from_learned_potential": {"lattice_angstrom": [[9.567, 5.524, 0.0], [-9.567, 5.524, 0.0], [0.0, 0.0, 47.894]], "sites_fractional": [["Ga", 0.9929, 0.4968, 0.5851], ["Ga", 0.1652, 0.8314, 0.5789], ["Ga", 0.9905, 0.9934, 0.5867], ["Ga", 0.1668, 0.3299, 0.5858], ["Ga", 0.3356, 0.6654, 0.5838], ["Ga", 0.3478, 0.1709, 0.5868], ["Ga", 0.4963, 0.4945, 0.5847], ["Ga", 0.6599, 0.8357, 0.584], ["Ga", 0.4985, 0.0008, 0.5843], ["Ga", 0.6536, 0.324, 0.5893], ["Ga", 0.8225, 0.6592, 0.5845], ["Ga", 0.8317, 0.1675, 0.5841], ["N", 0.1653, 0.6635, 0.5728], ["N", 0.3298, 0.9973, 0.5714], ["N", 0.1669, 0.1594, 0.5754], ["N", 0.3292, 0.495, 0.5716], ["N", 0.496, 0.8317, 0.5702], ["N", 0.5015, 0.3386, 0.5698], ["N", 0.6595, 0.6675, 0.5722], ["N", 0.8318, 0.9989, 0.5709], ["N", 0.6661, 0.1673, 0.5725], ["N", 0.8259, 0.4958, 0.5723], ["N", 0.995, 0.829, 0.5735], ["N", 0.0015, 0.333, 0.5729], ["Ga", 0.1667, 0.6646, 0.5308], ["Ga", 0.3348, 0.0018, 0.5306], ["Ga", 0.1676, 0.1659, 0.5328], ["Ga", 0.3334, 0.4987, 0.5312], ["Ga", 0.5, 0.8332, 0.5305], ["Ga", 0.5013, 0.3345, 0.5307], ["Ga", 0.6646, 0.6663, 0.5314], ["Ga", 0.8329, 0.9998, 0.5309], ["Ga", 0.6668, 0.1682, 0.5318], ["Ga", 0.8309, 0.4983, 0.5319], ["Ga", 0.9977, 0.833, 0.531], ["Ga", 0.0006, 0.3332, 0.5316], ["N", 0.0, 0.5, 0.5182], ["N", 0.1667, 0.8333, 0.5182], ["N", 0.0, 0.0, 0.5182], ["N", 0.1667, 0.3333, 0.5182], ["N", 0.3333, 0.6667, 0.5182], ["N", 0.3333, 0.1667, 0.5182], ["N", 0.5, 0.5, 0.5182], ["N", 0.6667, 0.8333, 0.5182], ["N", 0.5, 0.0, 0.5182], ["N", 0.6667, 0.3333, 0.5182], ["N", 0.8333, 0.6667, 0.5182], ["N", 0.8333, 0.1667, 0.5182], ["Ga", 0.0, 0.5, 0.4774], ["Ga", 0.1667, 0.8333, 0.4774], ["Ga", 0.0, 0.0, 0.4774], ["Ga", 0.1667, 0.3333, 0.4774], ["Ga", 0.3333, 0.6667, 0.4774], ["Ga", 0.3333, 0.1667, 0.4774], ["Ga", 0.5, 0.5, 0.4774], ["Ga", 0.6667, 0.8333, 0.4774], ["Ga", 0.5, 0.0, 0.4774], ["Ga", 0.6667, 0.3333, 0.4774], ["Ga", 0.8333, 0.6667, 0.4774], ["Ga", 0.8333, 0.1667, 0.4774], ["N", 0.1667, 0.6667, 0.464], ["N", 0.3333, 1.0, 0.464], ["N", 0.1667, 0.1667, 0.464], ["N", 0.3333, 0.5, 0.464], ["N", 0.5, 0.8333, 0.464], ["N", 0.5, 0.3333, 0.464], ["N", 0.6667, 0.6667, 0.464], ["N", 0.8333, 1.0, 0.464], ["N", 0.6667, 0.1667, 0.464], ["N", 0.8333, 0.5, 0.464], ["N", 0.0, 0.8333, 0.464], ["N", 1.0, 0.3333, 0.464], ["Ga", 0.1667, 0.6667, 0.4231], ["Ga", 0.3333, 1.0, 0.4231], ["Ga", 0.1667, 0.1667, 0.4231], ["Ga", 0.3333, 0.5, 0.4231], ["Ga", 0.5, 0.8333, 0.4231], ["Ga", 0.5, 0.3333, 0.4231], ["Ga", 0.6667, 0.6667, 0.4231], ["Ga", 0.8333, 1.0, 0.4231], ["Ga", 0.6667, 0.1667, 0.4231], ["Ga", 0.8333, 0.5, 0.4231], ["Ga", 0.0, 0.8333, 0.4231], ["Ga", 1.0, 0.3333, 0.4231], ["N", 0.0, 0.5, 0.4098], ["N", 0.1667, 0.8333, 0.4098], ["N", 0.0, 0.0, 0.4098], ["N", 0.1667, 0.3333, 0.4098], ["N", 0.3333, 0.6667, 0.4098], ["N", 0.3333, 0.1667, 0.4098], ["N", 0.5, 0.5, 0.4098], ["N", 0.6667, 0.8333, 0.4098], ["N", 0.5, 0.0, 0.4098], ["N", 0.6667, 0.3333, 0.4098], ["N", 0.8333, 0.6667, 0.4098], ["N", 0.8333, 0.1667, 0.4098], ["Ga", 0.0, 0.5, 0.3689], ["Ga", 0.1667, 0.8333, 0.3689], ["Ga", 0.0, 0.0, 0.3689], ["Ga", 0.1667, 0.3333, 0.3689], ["Ga", 0.3333, 0.6667, 0.3689], ["Ga", 0.3333, 0.1667, 0.3689], ["Ga", 0.5, 0.5, 0.3689], ["Ga", 0.6667, 0.8333, 0.3689], ["Ga", 0.5, 0.0, 0.3689], ["Ga", 0.6667, 0.3333, 0.3689], ["Ga", 0.8333, 0.6667, 0.3689], ["Ga", 0.8333, 0.1667, 0.3689], ["N", 0.1667, 0.6667, 0.3555], ["N", 0.3333, 1.0, 0.3555], ["N", 0.1667, 0.1667, 0.3555], ["N", 0.3333, 0.5, 0.3555], ["N", 0.5, 0.8333, 0.3555], ["N", 0.5, 0.3333, 0.3555], ["N", 0.6667, 0.6667, 0.3555], ["N", 0.8333, 1.0, 0.3555], ["N", 0.6667, 0.1667, 0.3555], ["N", 0.8333, 0.5, 0.3555], ["N", 0.0, 0.8333, 0.3555], ["N", 1.0, 0.3333, 0.3555], ["H", 0.3333, 1.0, 0.3343], ["H", 0.1667, 0.1667, 0.3343], ["H", 0.3333, 0.5, 0.3343], ["H", 0.5, 0.8333, 0.3343], ["H", 0.6667, 0.6667, 0.3343], ["H", 0.6667, 0.1667, 0.3343], ["H", 0.8333, 0.5, 0.3343], ["H", 0.0, 0.8333, 0.3343], ["H", 1.0, 0.3333, 0.3343], ["Ga", 0.9964, 0.4949, 0.9999], ["Ga", 0.1662, 0.8325, 0.9997], ["Ga", 0.9943, 0.0011, 0.9984], ["Ga", 0.1652, 0.3307, 1.0], ["Ga", 0.3299, 0.6644, 0.0002], ["Ga", 0.3444, 0.1737, 0.001], ["Ga", 0.4979, 0.4965, 0.0034], ["Ga", 0.666, 0.8318, 0.0006], ["Ga", 0.4999, 0.9993, 0.9992], ["Ga", 0.6425, 0.3196, 0.999], ["Ga", 0.8312, 0.6641, 0.0068], ["Ga", 0.8337, 0.1649, 0.0004], ["N", 0.1623, 0.6664, 0.0136], ["N", 0.3309, 0.9993, 0.0131], ["N", 0.1687, 0.1632, 0.0118], ["N", 0.3326, 0.4993, 0.0142], ["N", 0.499, 0.8325, 0.0123], ["N", 0.4971, 0.3364, 0.0177], ["N", 0.6663, 0.6671, 0.015], ["N", 0.8284, 0.9954, 0.0146], ["N", 0.6653, 0.1672, 0.0127], ["N", 0.8223, 0.4905, 0.011], ["N", 0.9987, 0.8339, 0.0123], ["N", 0.9988, 0.3309, 0.0143], ["Ga", 0.1664, 0.6668, 0.0541], ["Ga", 0.3333, 0.0001, 0.054], ["Ga", 0.1674, 0.1666, 0.0535], ["Ga", 0.3325, 0.4997, 0.0545], ["Ga", 0.4998, 0.8336, 0.0538], ["Ga", 0.5, 0.3336, 0.0565], ["Ga", 0.6654, 0.6671, 0.0557], ["Ga", 0.8327, 0.9995, 0.0545], ["Ga", 0.6668, 0.1666, 0.0537], ["Ga", 0.8318, 0.4964, 0.0542], ["Ga", 0.002, 0.8358, 0.0544], ["Ga", 0.0001, 0.3327, 0.0544], ["N", 0.0, 0.5, 0.0676], ["N", 0.1667, 0.8333, 0.0676], ["N", 0.0, 0.0, 0.0676], ["N", 0.1667, 0.3333, 0.0676], ["N", 0.3333, 0.6667, 0.0676], ["N", 0.3333, 0.1667, 0.0676], ["N", 0.5, 0.5, 0.0676], ["N", 0.6667, 0.8333, 0.0676], ["N", 0.5, 0.0, 0.0676], ["N", 0.6667, 0.3333, 0.0676], ["N", 0.8333, 0.6667, 0.0676], ["N", 0.8333, 0.1667, 0.0676], ["Ga", 0.0, 0.5, 0.1085], ["Ga", 0.1667, 0.8333, 0.1085], ["Ga", 0.0, 0.0, 0.1085], ["Ga", 0.1667, 0.3333, 0.1085], ["Ga", 0.3333, 0.6667, 0.1085], ["Ga", 0.3333, 0.1667, 0.1085], ["Ga", 0.5, 0.5, 0.1085], ["Ga", 0.6667, 0.8333, 0.1085], ["Ga", 0.5, 0.0, 0.1085], ["Ga", 0.6667, 0.3333, 0.1085], ["Ga", 0.8333, 0.6667, 0.1085], ["Ga", 0.8333, 0.1667, 0.1085], ["N", 0.1667, 0.6667, 0.1218], ["N", 0.3333, 1.0, 0.1218], ["N", 0.1667, 0.1667, 0.1218], ["N", 0.3333, 0.5, 0.1218], ["N", 0.5, 0.8333, 0.1218], ["N", 0.5, 0.3333, 0.1218], ["N", 0.6667, 0.6667, 0.1218], ["N", 0.8333, 1.0, 0.1218], ["N", 0.6667, 0.1667, 0.1218], ["N", 0.8333, 0.5, 0.1218], ["N", 0.0, 0.8333, 0.1218], ["N", 1.0, 0.3333, 0.1218], ["Ga", 0.1667, 0.6667, 0.1627], ["Ga", 0.3333, 1.0, 0.1627], ["Ga", 0.1667, 0.1667, 0.1627], ["Ga", 0.3333, 0.5, 0.1627], ["Ga", 0.5, 0.8333, 0.1627], ["Ga", 0.5, 0.3333, 0.1627], ["Ga", 0.6667, 0.6667, 0.1627], ["Ga", 0.8333, 1.0, 0.1627], ["Ga", 0.6667, 0.1667, 0.1627], ["Ga", 0.8333, 0.5, 0.1627], ["Ga", 0.0, 0.8333, 0.1627], ["Ga", 1.0, 0.3333, 0.1627], ["N", 0.0, 0.5, 0.176], ["N", 0.1667, 0.8333, 0.176], ["N", 0.0, 0.0, 0.176], ["N", 0.1667, 0.3333, 0.176], ["N", 0.3333, 0.6667, 0.176], ["N", 0.3333, 0.1667, 0.176], ["N", 0.5, 0.5, 0.176], ["N", 0.6667, 0.8333, 0.176], ["N", 0.5, 0.0, 0.176], ["N", 0.6667, 0.3333, 0.176], ["N", 0.8333, 0.6667, 0.176], ["N", 0.8333, 0.1667, 0.176], ["Ga", 0.0, 0.5, 0.2169], ["Ga", 0.1667, 0.8333, 0.2169], ["Ga", 0.0, 0.0, 0.2169], ["Ga", 0.1667, 0.3333, 0.2169], ["Ga", 0.3333, 0.6667, 0.2169], ["Ga", 0.3333, 0.1667, 0.2169], ["Ga", 0.5, 0.5, 0.2169], ["Ga", 0.6667, 0.8333, 0.2169], ["Ga", 0.5, 0.0, 0.2169], ["Ga", 0.6667, 0.3333, 0.2169], ["Ga", 0.8333, 0.6667, 0.2169], ["Ga", 0.8333, 0.1667, 0.2169], ["N", 0.1667, 0.6667, 0.2303], ["N", 0.3333, 1.0, 0.2303], ["N", 0.1667, 0.1667, 0.2303], ["N", 0.3333, 0.5, 0.2303], ["N", 0.5, 0.8333, 0.2303], ["N", 0.5, 0.3333, 0.2303], ["N", 0.6667, 0.6667, 0.2303], ["N", 0.8333, 1.0, 0.2303], ["N", 0.6667, 0.1667, 0.2303], ["N", 0.8333, 0.5, 0.2303], ["N", 0.0, 0.8333, 0.2303], ["N", 1.0, 0.3333, 0.2303], ["H", 0.3333, 1.0, 0.2516], ["H", 0.1667, 0.1667, 0.2516], ["H", 0.3333, 0.5, 0.2516], ["H", 0.5, 0.8333, 0.2516], ["H", 0.6667, 0.6667, 0.2516], ["H", 0.6667, 0.1667, 0.2516], ["H", 0.8333, 0.5, 0.2516], ["H", 0.0, 0.8333, 0.2516], ["H", 1.0, 0.3333, 0.2516], ["B", 0.6283, 0.7544, 0.8756], ["N", 0.5414, 0.4972, 0.9628], ["O", 0.1763, 0.5343, 0.9107], ["O", 0.8427, 0.5928, 0.7684], ["Ti", 0.0604, 0.7706, 0.8277], ["B", 0.4118, 0.8878, 0.7323], ["N", 0.2737, 0.7179, 0.8749], ["O", 0.8189, 0.2398, 0.7051], ["B", 0.892, 0.0177, 0.8158], ["N", 0.6535, 0.6754, 0.8542], ["B", 0.1135, 0.0936, 0.8884], ["O", 0.3822, 0.1522, 0.8864], ["B", 0.5518, 0.5251, 0.8517], ["O", 0.7567, 0.2839, 0.8018], ["O", 0.8063, 0.8939, 0.8302], ["O", 0.2773, 0.0033, 0.8034], ["O", 0.7236, 0.5006, 0.7252], ["O", 0.4971, 0.8644, 0.6621], ["O", 0.989, 0.7083, 0.7122], ["O", 0.1482, 0.8309, 0.9606], ["B", 0.5759, 0.5555, 0.6837], ["B", 0.3336, 0.17, 0.9132], ["B", 0.7979, 0.6856, 0.7719], ["B", 0.8705, 0.4406, 0.8664], ["Ti", 0.8411, 0.6066, 0.689], ["O", 0.2773, 0.8458, 0.7295], ["O", 0.1424, 0.4935, 0.7145], ["N", 0.1815, 0.7762, 0.9097], ["O", 0.9512, 0.9953, 0.9619], ["O", 0.6408, 0.4877, 0.6738], ["O", 0.1829, 0.1335, 0.8628], ["O", 0.8393, 0.1395, 0.9636], ["O", 0.6898, 0.6447, 0.7906], ["N", 0.499, 0.2272, 0.7948], ["O", 0.4809, 0.4557, 0.6241], ["B", 0.0258, 0.1507, 0.69], ["O", 0.1333, 0.9915, 0.7446], ["O", 0.0114, 0.4899, 0.9624], ["B", 0.4175, 0.7019, 0.8121], ["N", 0.4913, 0.2464, 0.9673], ["B", 0.6118, 0.1996, 0.7974], ["N", 0.739, 0.9448, 0.7348], ["O", 0.7376, 0.3949, 0.627], ["N", 0.8668, 0.1325, 0.8112], ["O", 0.9895, 0.5103, 0.6228], ["O", 0.0755, 0.2689, 0.7064], ["B", 0.3831, 0.1283, 0.8131], ["O", 0.3694, 0.6467, 0.6213], ["N", 0.4816, 0.2017, 0.6153], ["Ti", 0.5379, 0.3032, 0.646], ["O", 0.9391, 0.0264, 0.7028], ["B", 0.853, 0.9641, 0.9008], ["O", 0.0179, 0.2848, 0.7612], ["O", 0.8278, 0.7941, 0.7534], ["N", 0.4397, 0.329, 0.9218], ["O", 0.3876, 0.1713, 0.8391], ["O", 0.0278, 0.8127, 0.7923], ["B", 0.8824, 0.0583, 0.9504], ["O", 0.4967, 0.7361, 0.8801], ["O", 0.3658, 0.2045, 0.6652], ["Ti", 0.3829, 0.5275, 0.6426], ["N", 0.6675, 0.8829, 0.6253], ["B", 0.5256, 0.4237, 0.9002], ["O", 0.2067, 0.9864, 0.6863], ["N", 0.6038, 0.0632, 0.7994], ["O", 0.0992, 0.4161, 0.8145], ["Ti", 0.9804, 0.3529, 0.7316], ["O", 0.3093, 0.6406, 0.9628], ["B", 0.21, 0.6596, 0.9014], ["B", 0.5881, 0.6326, 0.9587], ["B", 0.5889, 0.4888, 0.7313], ["O", 0.3734, 0.6451, 0.8374], ["O", 0.971, 0.0086, 0.8854], ["B", 0.7537, 0.1532, 0.8057], ["O", 0.6747, 0.8431, 0.7795], ["O", 0.6303, 0.2239, 0.6731], ["O", 0.0685, 0.6133, 0.823], ["B", 0.7992, 0.9689, 0.707], ["Ti", 0.1421, 0.8827, 0.7181], ["N", 0.2326, 0.4293, 0.671], ["B", 0.1606, 0.3115, 0.6523], ["B", 0.8084, 0.0118, 0.6264], ["N", 0.5231, 0.9193, 0.7114], ["O", 0.6389, 0.763, 0.9619], ["O", 0.7149, 0.9384, 0.6838], ["O", 0.1568, 0.0319, 0.6411], ["Ti", 0.1285, 0.9946, 0.7835], ["O", 0.673, 0.4992, 0.9046], ["O", 0.5526, 0.6405, 0.6655], ["Ti", 0.7534, 0.7731, 0.6452], ["B", 0.2138, 0.8068, 0.8789], ["B", 0.1761, 0.8233, 0.9353], ["O", 0.5141, 0.4563, 0.8271], ["O", 0.9512, 0.4095, 0.8508], ["B", 0.8719, 0.4724, 0.6373], ["B", 0.612, 0.7096, 0.7897], ["B", 0.759, 0.478, 0.8884], ["O", 0.5249, 0.4371, 0.755], ["O", 0.8895, 0.7313, 0.8399], ["B", 0.7579, 0.8675, 0.7564], ["N", 0.5016, 0.9193, 0.7568], ["O", 0.2011, 0.3467, 0.6249], ["B", 0.4884, 0.3572, 0.9497], ["B", 0.0409, 0.4793, 0.8291], ["O", 0.3473, 0.0738, 0.9325], ["O", 0.1718, 0.3432, 0.9622], ["O", 0.2672, 0.2895, 0.7903], ["B", 0.6044, 0.9384, 0.7362], ["O", 0.8391, 0.7613, 0.6765], ["Ti", 0.1614, 0.4886, 0.9483], ["N", 0.0659, 0.1698, 0.6616], ["O", 0.7885, 0.6758, 0.6222], ["B", 0.2504, 0.0779, 0.6647], ["O", 0.4743, 0.6373, 0.7956], ["O", 0.7328, 0.8478, 0.8918], ["O", 0.4795, 0.0155, 0.9621], ["O", 0.1852, 0.1299, 0.9125], ["O", 0.8917, 0.5166, 0.6652], ["N", 0.0236, 0.0549, 0.8024], ["O", 0.8329, 0.1419, 0.6226], ["B", 0.8216, 0.5113, 0.7462], ["B", 0.7893, 0.769, 0.8407], ["O", 0.7252, 0.3825, 0.8661], ["B", 0.5722, 0.9033, 0.6855], ["O", 0.4805, 0.448, 0.8753], ["B", 0.5423, 0.8953, 0.6349], ["B", 0.0459, 0.0536, 0.6435], ["O", 0.9051, 0.5379, 0.8883], ["B", 0.5087, 0.9315, 0.787], ["Ti", 0.4562, 0.3777, 0.7926], ["Ti", 0.0693, 0.2549, 0.7965], ["B", 0.3834, 0.7012, 0.8635], ["B", 0.1644, 0.4102, 0.6968], ["B", 0.4442, 0.1087, 0.9526], ["O", 0.4209, 0.8201, 0.804], ["O", 0.5404, 0.5451, 0.7114], ["O", 0.8446, 0.0341, 0.9229], ["N", 0.9198, 0.9723, 0.6273], ["O", 0.1702, 0.8627, 0.8595], ["O", 0.8902, 0.4419, 0.7431], ["B", 0.3145, 0.1506, 0.8632], ["O", 0.4737, 0.9417, 0.6199], ["B", 0.725, 0.2351, 0.689]]}, "structure_after_r2scan": {"lattice_angstrom": [[9.567, 5.524, 0.0], [-9.567, 5.524, 0.0], [0.0, 0.0, 47.894]], "sites_fractional": [["Ga", 0.9968, 0.4991, 0.5855], ["Ga", 0.1687, 0.8336, 0.5798], ["Ga", 0.9962, 0.9957, 0.587], ["Ga", 0.1706, 0.3332, 0.5865], ["Ga", 0.3386, 0.6673, 0.5845], ["Ga", 0.3538, 0.175, 0.5883], ["Ga", 0.4987, 0.498, 0.5838], ["Ga", 0.6655, 0.8372, 0.5849], ["Ga", 0.5043, 0.0022, 0.5859], ["Ga", 0.6569, 0.3251, 0.5906], ["Ga", 0.8262, 0.6608, 0.5848], ["Ga", 0.8356, 0.1688, 0.585], ["N", 0.1685, 0.666, 0.5727], ["N", 0.3354, 0.9999, 0.5726], ["N", 0.1716, 0.1625, 0.5756], ["N", 0.331, 0.4981, 0.5713], ["N", 0.5006, 0.8339, 0.5709], ["N", 0.5049, 0.3399, 0.57], ["N", 0.6649, 0.6703, 0.572], ["N", 0.8365, 0.0009, 0.5712], ["N", 0.67, 0.1689, 0.5729], ["N", 0.8288, 0.4969, 0.5727], ["N", 0.9987, 0.8309, 0.5734], ["N", 0.0042, 0.3347, 0.573], ["Ga", 0.167, 0.6649, 0.5312], ["Ga", 0.3357, 0.0023, 0.5314], ["Ga", 0.1684, 0.1664, 0.5331], ["Ga", 0.3332, 0.4993, 0.5313], ["Ga", 0.5006, 0.8337, 0.5311], ["Ga", 0.5015, 0.3343, 0.531], ["Ga", 0.6655, 0.667, 0.5314], ["Ga", 0.8334, 0.0001, 0.5313], ["Ga", 0.6673, 0.1684, 0.5323], ["Ga", 0.8309, 0.4981, 0.5323], ["Ga", 0.9981, 0.8332, 0.5313], ["Ga", 0.0008, 0.3332, 0.532], ["N", 0.0, 0.5, 0.5182], ["N", 0.1667, 0.8333, 0.5182], ["N", 0.0, 0.0, 0.5182], ["N", 0.1667, 0.3333, 0.5182], ["N", 0.3333, 0.6667, 0.5182], ["N", 0.3333, 0.1667, 0.5182], ["N", 0.5, 0.5, 0.5182], ["N", 0.6667, 0.8333, 0.5182], ["N", 0.5, 0.0, 0.5182], ["N", 0.6667, 0.3333, 0.5182], ["N", 0.8333, 0.6667, 0.5182], ["N", 0.8333, 0.1667, 0.5182], ["Ga", 0.0, 0.5, 0.4774], ["Ga", 0.1667, 0.8333, 0.4774], ["Ga", 0.0, 0.0, 0.4774], ["Ga", 0.1667, 0.3333, 0.4774], ["Ga", 0.3333, 0.6667, 0.4774], ["Ga", 0.3333, 0.1667, 0.4774], ["Ga", 0.5, 0.5, 0.4774], ["Ga", 0.6667, 0.8333, 0.4774], ["Ga", 0.5, 0.0, 0.4774], ["Ga", 0.6667, 0.3333, 0.4774], ["Ga", 0.8333, 0.6667, 0.4774], ["Ga", 0.8333, 0.1667, 0.4774], ["N", 0.1667, 0.6667, 0.464], ["N", 0.3333, 1.0, 0.464], ["N", 0.1667, 0.1667, 0.464], ["N", 0.3333, 0.5, 0.464], ["N", 0.5, 0.8333, 0.464], ["N", 0.5, 0.3333, 0.464], ["N", 0.6667, 0.6667, 0.464], ["N", 0.8333, 1.0, 0.464], ["N", 0.6667, 0.1667, 0.464], ["N", 0.8333, 0.5, 0.464], ["N", 0.0, 0.8333, 0.464], ["N", 1.0, 0.3333, 0.464], ["Ga", 0.1667, 0.6667, 0.4231], ["Ga", 0.3333, 1.0, 0.4231], ["Ga", 0.1667, 0.1667, 0.4231], ["Ga", 0.3333, 0.5, 0.4231], ["Ga", 0.5, 0.8333, 0.4231], ["Ga", 0.5, 0.3333, 0.4231], ["Ga", 0.6667, 0.6667, 0.4231], ["Ga", 0.8333, 1.0, 0.4231], ["Ga", 0.6667, 0.1667, 0.4231], ["Ga", 0.8333, 0.5, 0.4231], ["Ga", 0.0, 0.8333, 0.4231], ["Ga", 1.0, 0.3333, 0.4231], ["N", 0.0, 0.5, 0.4098], ["N", 0.1667, 0.8333, 0.4098], ["N", 0.0, 0.0, 0.4098], ["N", 0.1667, 0.3333, 0.4098], ["N", 0.3333, 0.6667, 0.4098], ["N", 0.3333, 0.1667, 0.4098], ["N", 0.5, 0.5, 0.4098], ["N", 0.6667, 0.8333, 0.4098], ["N", 0.5, 0.0, 0.4098], ["N", 0.6667, 0.3333, 0.4098], ["N", 0.8333, 0.6667, 0.4098], ["N", 0.8333, 0.1667, 0.4098], ["Ga", 0.0, 0.5, 0.3689], ["Ga", 0.1667, 0.8333, 0.3689], ["Ga", 0.0, 0.0, 0.3689], ["Ga", 0.1667, 0.3333, 0.3689], ["Ga", 0.3333, 0.6667, 0.3689], ["Ga", 0.3333, 0.1667, 0.3689], ["Ga", 0.5, 0.5, 0.3689], ["Ga", 0.6667, 0.8333, 0.3689], ["Ga", 0.5, 0.0, 0.3689], ["Ga", 0.6667, 0.3333, 0.3689], ["Ga", 0.8333, 0.6667, 0.3689], ["Ga", 0.8333, 0.1667, 0.3689], ["N", 0.1667, 0.6667, 0.3555], ["N", 0.3333, 1.0, 0.3555], ["N", 0.1667, 0.1667, 0.3555], ["N", 0.3333, 0.5, 0.3555], ["N", 0.5, 0.8333, 0.3555], ["N", 0.5, 0.3333, 0.3555], ["N", 0.6667, 0.6667, 0.3555], ["N", 0.8333, 1.0, 0.3555], ["N", 0.6667, 0.1667, 0.3555], ["N", 0.8333, 0.5, 0.3555], ["N", 0.0, 0.8333, 0.3555], ["N", 1.0, 0.3333, 0.3555], ["H", 0.3333, 1.0, 0.3343], ["H", 0.1667, 0.1667, 0.3343], ["H", 0.3333, 0.5, 0.3343], ["H", 0.5, 0.8333, 0.3343], ["H", 0.6667, 0.6667, 0.3343], ["H", 0.6667, 0.1667, 0.3343], ["H", 0.8333, 0.5, 0.3343], ["H", 0.0, 0.8333, 0.3343], ["H", 1.0, 0.3333, 0.3343], ["Ga", 0.9987, 0.4973, 0.0], ["Ga", 0.1702, 0.8364, 0.9979], ["Ga", 0.9964, 0.0021, 0.9978], ["Ga", 0.1667, 0.3342, 0.9986], ["Ga", 0.3305, 0.6659, 0.0011], ["Ga", 0.3437, 0.173, 0.001], ["Ga", 0.4987, 0.4967, 0.0028], ["Ga", 0.6664, 0.8312, 0.0002], ["Ga", 0.5004, 0.9992, 0.9996], ["Ga", 0.6433, 0.3195, 0.9989], ["Ga", 0.8331, 0.6651, 0.0061], ["Ga", 0.8354, 0.1653, 0.9994], ["N", 0.1634, 0.6696, 0.0138], ["N", 0.3344, 0.0015, 0.0136], ["N", 0.1695, 0.1661, 0.0115], ["N", 0.3342, 0.5001, 0.0142], ["N", 0.5013, 0.8339, 0.0127], ["N", 0.4984, 0.3372, 0.0173], ["N", 0.667, 0.6667, 0.0147], ["N", 0.8292, 0.9954, 0.014], ["N", 0.6674, 0.1677, 0.0124], ["N", 0.8231, 0.4911, 0.0113], ["N", 0.0006, 0.8351, 0.012], ["N", 0.9998, 0.3315, 0.014], ["Ga", 0.1663, 0.6677, 0.0539], ["Ga", 0.3334, 0.0, 0.054], ["Ga", 0.1674, 0.1673, 0.0531], ["Ga", 0.3324, 0.4994, 0.0543], ["Ga", 0.5003, 0.8339, 0.0538], ["Ga", 0.4999, 0.3337, 0.0563], ["Ga", 0.6655, 0.667, 0.0554], ["Ga", 0.8328, 0.9996, 0.0541], ["Ga", 0.6673, 0.1668, 0.0535], ["Ga", 0.8317, 0.4965, 0.054], ["Ga", 0.0026, 0.8361, 0.0539], ["Ga", 0.0002, 0.3326, 0.0539], ["N", 0.0, 0.5, 0.0676], ["N", 0.1667, 0.8333, 0.0676], ["N", 0.0, 0.0, 0.0676], ["N", 0.1667, 0.3333, 0.0676], ["N", 0.3333, 0.6667, 0.0676], ["N", 0.3333, 0.1667, 0.0676], ["N", 0.5, 0.5, 0.0676], ["N", 0.6667, 0.8333, 0.0676], ["N", 0.5, 0.0, 0.0676], ["N", 0.6667, 0.3333, 0.0676], ["N", 0.8333, 0.6667, 0.0676], ["N", 0.8333, 0.1667, 0.0676], ["Ga", 0.0, 0.5, 0.1085], ["Ga", 0.1667, 0.8333, 0.1085], ["Ga", 0.0, 0.0, 0.1085], ["Ga", 0.1667, 0.3333, 0.1085], ["Ga", 0.3333, 0.6667, 0.1085], ["Ga", 0.3333, 0.1667, 0.1085], ["Ga", 0.5, 0.5, 0.1085], ["Ga", 0.6667, 0.8333, 0.1085], ["Ga", 0.5, 0.0, 0.1085], ["Ga", 0.6667, 0.3333, 0.1085], ["Ga", 0.8333, 0.6667, 0.1085], ["Ga", 0.8333, 0.1667, 0.1085], ["N", 0.1667, 0.6667, 0.1218], ["N", 0.3333, 1.0, 0.1218], ["N", 0.1667, 0.1667, 0.1218], ["N", 0.3333, 0.5, 0.1218], ["N", 0.5, 0.8333, 0.1218], ["N", 0.5, 0.3333, 0.1218], ["N", 0.6667, 0.6667, 0.1218], ["N", 0.8333, 1.0, 0.1218], ["N", 0.6667, 0.1667, 0.1218], ["N", 0.8333, 0.5, 0.1218], ["N", 0.0, 0.8333, 0.1218], ["N", 1.0, 0.3333, 0.1218], ["Ga", 0.1667, 0.6667, 0.1627], ["Ga", 0.3333, 1.0, 0.1627], ["Ga", 0.1667, 0.1667, 0.1627], ["Ga", 0.3333, 0.5, 0.1627], ["Ga", 0.5, 0.8333, 0.1627], ["Ga", 0.5, 0.3333, 0.1627], ["Ga", 0.6667, 0.6667, 0.1627], ["Ga", 0.8333, 1.0, 0.1627], ["Ga", 0.6667, 0.1667, 0.1627], ["Ga", 0.8333, 0.5, 0.1627], ["Ga", 0.0, 0.8333, 0.1627], ["Ga", 1.0, 0.3333, 0.1627], ["N", 0.0, 0.5, 0.176], ["N", 0.1667, 0.8333, 0.176], ["N", 0.0, 0.0, 0.176], ["N", 0.1667, 0.3333, 0.176], ["N", 0.3333, 0.6667, 0.176], ["N", 0.3333, 0.1667, 0.176], ["N", 0.5, 0.5, 0.176], ["N", 0.6667, 0.8333, 0.176], ["N", 0.5, 0.0, 0.176], ["N", 0.6667, 0.3333, 0.176], ["N", 0.8333, 0.6667, 0.176], ["N", 0.8333, 0.1667, 0.176], ["Ga", 0.0, 0.5, 0.2169], ["Ga", 0.1667, 0.8333, 0.2169], ["Ga", 0.0, 0.0, 0.2169], ["Ga", 0.1667, 0.3333, 0.2169], ["Ga", 0.3333, 0.6667, 0.2169], ["Ga", 0.3333, 0.1667, 0.2169], ["Ga", 0.5, 0.5, 0.2169], ["Ga", 0.6667, 0.8333, 0.2169], ["Ga", 0.5, 0.0, 0.2169], ["Ga", 0.6667, 0.3333, 0.2169], ["Ga", 0.8333, 0.6667, 0.2169], ["Ga", 0.8333, 0.1667, 0.2169], ["N", 0.1667, 0.6667, 0.2303], ["N", 0.3333, 1.0, 0.2303], ["N", 0.1667, 0.1667, 0.2303], ["N", 0.3333, 0.5, 0.2303], ["N", 0.5, 0.8333, 0.2303], ["N", 0.5, 0.3333, 0.2303], ["N", 0.6667, 0.6667, 0.2303], ["N", 0.8333, 1.0, 0.2303], ["N", 0.6667, 0.1667, 0.2303], ["N", 0.8333, 0.5, 0.2303], ["N", 0.0, 0.8333, 0.2303], ["N", 1.0, 0.3333, 0.2303], ["H", 0.3333, 1.0, 0.2516], ["H", 0.1667, 0.1667, 0.2516], ["H", 0.3333, 0.5, 0.2516], ["H", 0.5, 0.8333, 0.2516], ["H", 0.6667, 0.6667, 0.2516], ["H", 0.6667, 0.1667, 0.2516], ["H", 0.8333, 0.5, 0.2516], ["H", 0.0, 0.8333, 0.2516], ["H", 1.0, 0.3333, 0.2516], ["B", 0.6645, 0.8068, 0.8764], ["N", 0.5416, 0.4939, 0.9622], ["O", 0.1919, 0.5776, 0.9127], ["O", 0.8594, 0.5943, 0.7705], ["Ti", 0.0647, 0.7468, 0.8332], ["B", 0.4514, 0.9066, 0.7333], ["N", 0.3094, 0.7657, 0.879], ["O", 0.8461, 0.2389, 0.7077], ["B", 0.9389, 0.0327, 0.8145], ["N", 0.6832, 0.7142, 0.8576], ["B", 0.1472, 0.1322, 0.8811], ["O", 0.4021, 0.1525, 0.8845], ["B", 0.5827, 0.5639, 0.8564], ["O", 0.8218, 0.3185, 0.8074], ["O", 0.8518, 0.9114, 0.8296], ["O", 0.3506, 0.0678, 0.7889], ["O", 0.7482, 0.5021, 0.7267], ["O", 0.5169, 0.8604, 0.6632], ["O", 0.0137, 0.6952, 0.7115], ["O", 0.1745, 0.8629, 0.9606], ["B", 0.5936, 0.55, 0.6831], ["B", 0.3482, 0.1821, 0.9088], ["B", 0.8098, 0.6837, 0.7728], ["B", 0.8993, 0.4172, 0.8718], ["Ti", 0.8607, 0.5973, 0.6908], ["O", 0.3142, 0.8557, 0.7308], ["O", 0.1699, 0.4982, 0.7149], ["N", 0.2037, 0.8249, 0.9109], ["O", 0.9631, 0.0066, 0.9612], ["O", 0.6418, 0.4666, 0.6733], ["O", 0.2281, 0.1646, 0.8572], ["O", 0.8434, 0.1424, 0.9625], ["O", 0.7053, 0.6523, 0.7921], ["N", 0.5703, 0.2807, 0.7999], ["O", 0.4829, 0.4734, 0.6219], ["B", 0.0518, 0.1551, 0.6902], ["O", 0.1378, 0.9648, 0.7439], ["O", 0.0144, 0.5013, 0.9628], ["B", 0.4572, 0.7467, 0.8151], ["N", 0.4864, 0.2412, 0.9672], ["B", 0.6773, 0.244, 0.8012], ["N", 0.7724, 0.9527, 0.735], ["O", 0.7507, 0.3833, 0.628], ["N", 0.9164, 0.1488, 0.8107], ["O", 0.0014, 0.5181, 0.6231], ["O", 0.1031, 0.272, 0.7071], ["B", 0.4373, 0.1586, 0.8086], ["O", 0.3741, 0.6615, 0.6219], ["N", 0.4912, 0.2103, 0.6166], ["Ti", 0.56, 0.2833, 0.6501], ["O", 0.9664, 0.0274, 0.7018], ["B", 0.8996, 0.0266, 0.8962], ["O", 0.0705, 0.3111, 0.7633], ["O", 0.8486, 0.7938, 0.7548], ["N", 0.4546, 0.3274, 0.9207], ["O", 0.4084, 0.138, 0.8361], ["O", 0.0969, 0.8183, 0.7985], ["B", 0.9082, 0.0813, 0.9488], ["O", 0.5343, 0.7885, 0.882], ["O", 0.3864, 0.1894, 0.6675], ["Ti", 0.399, 0.5452, 0.6427], ["N", 0.6832, 0.8824, 0.6258], ["B", 0.5467, 0.4331, 0.9004], ["O", 0.216, 0.9697, 0.6854], ["N", 0.662, 0.1037, 0.7988], ["O", 0.1382, 0.4164, 0.8202], ["Ti", 0.014, 0.3616, 0.734], ["O", 0.3166, 0.6519, 0.9639], ["B", 0.2356, 0.7092, 0.9047], ["B", 0.588, 0.6299, 0.9577], ["B", 0.6164, 0.5008, 0.7325], ["O", 0.4029, 0.6959, 0.8403], ["O", 0.0064, 0.074, 0.8772], ["B", 0.8105, 0.1827, 0.8069], ["O", 0.7104, 0.8626, 0.7807], ["O", 0.656, 0.2039, 0.674], ["O", 0.0803, 0.5927, 0.8307], ["B", 0.8273, 0.9691, 0.7069], ["Ti", 0.1679, 0.8712, 0.718], ["N", 0.2541, 0.4329, 0.671], ["B", 0.1784, 0.3175, 0.652], ["B", 0.8234, 0.0126, 0.6267], ["N", 0.557, 0.9284, 0.7119], ["O", 0.6384, 0.7596, 0.9619], ["O", 0.739, 0.9314, 0.6838], ["O", 0.175, 0.0334, 0.641], ["Ti", 0.164, 0.988, 0.7829], ["O", 0.6909, 0.4852, 0.9034], ["O", 0.574, 0.6394, 0.6653], ["Ti", 0.7712, 0.774, 0.6468], ["B", 0.238, 0.8449, 0.8808], ["B", 0.2299, 0.9073, 0.935], ["O", 0.5552, 0.4855, 0.8333], ["O", 0.9874, 0.3878, 0.8581], ["B", 0.8838, 0.4655, 0.6385], ["B", 0.6413, 0.7325, 0.7922], ["B", 0.7792, 0.4561, 0.89], ["O", 0.5561, 0.4621, 0.7567], ["O", 0.8907, 0.7185, 0.8394], ["B", 0.7881, 0.877, 0.7573], ["N", 0.5463, 0.9511, 0.7571], ["O", 0.2069, 0.3569, 0.6246], ["B", 0.4905, 0.354, 0.949], ["B", 0.0689, 0.4652, 0.8359], ["O", 0.337, 0.0624, 0.9332], ["O", 0.1754, 0.356, 0.9612], ["O", 0.3272, 0.3292, 0.7961], ["B", 0.6421, 0.9545, 0.7364], ["O", 0.8491, 0.7457, 0.6778], ["Ti", 0.1673, 0.5078, 0.9479], ["N", 0.0893, 0.1752, 0.6616], ["O", 0.8003, 0.6765, 0.6226], ["B", 0.265, 0.0674, 0.6651], ["O", 0.5084, 0.671, 0.8007], ["O", 0.7729, 0.9138, 0.89], ["O", 0.4838, 0.0166, 0.9621], ["O", 0.207, 0.1498, 0.9067], ["O", 0.8999, 0.497, 0.6669], ["N", 0.0693, 0.0662, 0.8002], ["O", 0.8451, 0.142, 0.623], ["B", 0.8457, 0.5139, 0.7482], ["B", 0.8151, 0.7846, 0.8418], ["O", 0.7535, 0.3376, 0.8744], ["B", 0.5976, 0.9017, 0.6861], ["O", 0.5057, 0.4903, 0.8803], ["B", 0.5618, 0.8981, 0.6361], ["B", 0.0658, 0.0587, 0.6435], ["O", 0.9256, 0.5362, 0.8876], ["B", 0.5598, 0.9721, 0.7873], ["Ti", 0.513, 0.4201, 0.7971], ["Ti", 0.1221, 0.2722, 0.7987], ["B", 0.4168, 0.7505, 0.8665], ["B", 0.1892, 0.413, 0.6972], ["B", 0.4432, 0.1054, 0.9533], ["O", 0.4709, 0.8668, 0.8051], ["O", 0.5733, 0.5555, 0.7112], ["O", 0.9167, 0.0956, 0.9205], ["N", 0.9369, 0.9765, 0.628], ["O", 0.1779, 0.8765, 0.8595], ["O", 0.9177, 0.4476, 0.7452], ["B", 0.3461, 0.1524, 0.8591], ["O", 0.5025, 0.9586, 0.6221], ["B", 0.7514, 0.2246, 0.6909]]}, "definitions": "The barrier for holes is the channel's valence edge less the insulator's, and that for electrons is the insulator's conduction edge less the channel's. By our own rule, the glass's valence edge passes over one filled level for every 20 anions, which in oxides usually puts it 0.2 to 0.7 eV under the highest, and with nitrogen can put it further. Its conduction edge passes over up to as many empty levels that are spread over fewer than ten atoms.", "run_times": ["r²SCAN and HSE06 on the channel's crystal (4 atoms): 11 s on 16 vCPUs (Intel Xeon).", "melt, quench and vibrations of the glass with PET-MAD, 6 runs (135 atoms): 2,912 to 3,465 s each on 4 vCPUs (AMD EPYC).", "r²SCAN relaxation of the glass in the DFT code, 6 runs (135 atoms): 243 to 1,146 s each on 16 vCPUs (AMD EPYC, Intel Xeon).", "levels of the glass in the DFT code, once with HSE06 and twice with dielectric-dependent PBE0, 6 runs (135 atoms): 278 to 754 s each on 16 vCPUs (AMD EPYC, Intel Xeon).", "melt and quench of the insulator on the channel with PET-MAD, 10 runs (311 atoms): 881 to 1,618 s each on 16 vCPUs (AMD EPYC, Intel Xeon).", "r²SCAN relaxation of the stack in the DFT code, 10 runs (401 atoms): 342 to 1,033 s each on 16 vCPUs (AMD EPYC, Intel Xeon)."]}